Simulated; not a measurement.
{"material": "amorphous Ge₄₇Te₅₃ oxide", "family": "optical oxide films and glasses", "design": {"base": "Te", "second": "Ge", "second_percent": 47, "third": null, "third_percent": 0, "fourth": null, "fourth_percent": 0}, "nominal_atomic_percent": {"Ge": 15.67, "O": 66.67, "Te": 17.67}, "method": "One cell of this glass, which learned potentials quenched from the melt and DFT then relaxed. One cell's values scatter about the glass's. Springs kept the hot anions from pairing. So fast a quench leaves more disorder than a real glass has, and the composition may really crystallise or unmix. VASP then calculated the cells in r²SCAN+rVV10 at one k-point, without spin. A cell counts as relaxed if no force is over 0.15 eV/Å. A learned potential proposes how the ions follow a strain or a field, and directions in which it slides are pinned. That can leave one cell's modulus a fifth too high. The moduli are Voigt's averages, an upper bound. Neighbours are counted within 1.32 times the cation's usual distance to its three nearest anions, and their means are over the cations. The mean bond length averages each kind of bond's median. The formation energy is from the elements' crystals and molecules, whose runs had their own cutoff and k-meshes, with no correction. The electrons' responses are plain r²SCAN's. The spectrum is of independent electrons on a finer mesh, with the empty bands raised by HSE06's shift. Tauc's line is fitted where α is 30,000 to 200,000 per cm, and no gap is given where it ends well below the cells' lowest transitions. The index is at 633 nm, from ε∞ in a finite field, with that spectrum's dispersion.", "check_against_measurements": {"summary": "Against measurements on dense films and bulk glasses of oxides and oxynitrides, this method's mean error, and its root-mean-square error in a change, were: density 1% low and 5% (45 cases); Young's modulus 18% low and 21% (29 cases); index 1% high and 3% (34 cases); dielectric constant κ 3% low and 37% (76 cases); Tauc gap 13% low and 23% (31 cases, and 1 with no value). Over amorphous materials of all sorts, they were 1% high and 2% for 50 bond lengths, and 1% high and 13% for 53 coordination numbers. No formation energy or thermal conductivity was compared.", "properties": {"density": {"bar": "met", "least_change_taken_as_resolved": "12%"}, "Young's modulus": {"bar": "missed, with an error in a change of 21% (23% among films), against a bar of 11% and 64% for predicting no change", "least_change_taken_as_resolved": "26%"}, "refractive index": {"bar": "missed, with an error in a change of 4.1% among films, against a bar of 3.5% and 19% for predicting no change", "least_change_taken_as_resolved": "7%"}, "dielectric constant κ": {"bar": "missed, with an error in a change of 37% (45% among films), against a bar of 15% and 90% for predicting no change", "least_change_taken_as_resolved": "57%"}, "Tauc gap": {"bar": "missed, with an error in a change of 23%, against a bar of 9% and 39% for predicting no change", "least_change_taken_as_resolved": "26%"}, "mean bond length": {"bar": "missed, with an error in a change of 2.7% among films, against a bar of 2% and 22% for predicting no change", "least_change_taken_as_resolved": "4%"}, "mean coordination number": {"bar": "missed, with an error in a change of 13% (15% among films), against a bar of 10% and 69% for predicting no change", "least_change_taken_as_resolved": "17%"}}}, "atoms_in_the_cell": {"Ge": 16, "O": 68, "Te": 18}, "density_g_per_cm3": 5.013, "youngs_modulus_gpa": 50.169, "mean_coordination": 4.206, "mean_bond_length_angstrom": 1.876, "formation_energy_ev_per_atom": -1.367, "static_dielectric_constant": 13.882, "refractive_index": 1.998, "tauc_gap_ev": 3.768, "bulk_modulus_gpa": 40.601, "shear_modulus_gpa": 19.384, "electronic_dielectric_constant": 3.808, "hse06_gap_between_levels_at_gamma_ev": 3.966, "failures": [], "structure_from_the_learned_potential": {"cubic_cell_side_angstrom": 11.401, "positions_angstrom": {"Ge": [[0.84, 4.07, 10.74], [1.214, 4.696, 4.473], [4.996, 0.64, 9.434], [0.22, 4.076, 7.623], [7.683, 10.524, 5.988], [10.29, 10.623, 8.004], [4.167, 8.852, 4.561], [4.438, 4.058, 3.753], [3.238, 8.285, 8.809], [2.969, 6.367, 11.214], [9.979, 2.03, 9.377], [5.398, 9.508, 10.873], [5.929, 7.866, 6.928], [8.137, 8.385, 0.89], [3.729, 1.616, 6.83], [9.384, 8.882, 3.716]], "O": [[3.816, 8.886, 10.492], [1.329, 8.83, 8.956], [8.371, 10.092, 4.449], [9.848, 2.068, 5.289], [9.722, 7.293, 4.451], [5.981, 10.578, 9.586], [9.049, 7.043, 0.156], [3.764, 11.02, 3.046], [8.557, 5.944, 9.027], [2.599, 6.751, 9.588], [5.038, 4.723, 9.105], [3.753, 8.152, 2.969], [0.707, 3.11, 3.551], [3.39, 0.467, 10.064], [0.975, 2.666, 0.471], [0.455, 10.729, 7.248], [5.252, 4.332, 2.223], [2.337, 4.772, 0.112], [5.086, 1.146, 7.804], [11.378, 9.238, 11.189], [11.055, 9.482, 4.641], [7.949, 8.194, 2.602], [9.22, 1.072, 0.935], [6.752, 4.678, 11.252], [10.53, 2.655, 7.837], [6.758, 6.31, 7.027], [8.956, 11.15, 7.061], [2.409, 9.067, 5.038], [5.187, 10.646, 0.816], [4.691, 6.251, 0.064], [10.521, 3.258, 10.472], [2.137, 7.529, 0.895], [10.567, 0.201, 3.003], [5.024, 7.908, 8.434], [8.816, 4.352, 6.618], [6.887, 2.413, 1.172], [5.83, 1.86, 10.374], [10.006, 8.99, 8.633], [1.269, 6.477, 5.172], [7.597, 2.918, 4.474], [1.446, 9.84, 2.484], [8.729, 9.968, 0.318], [3.684, 3.318, 6.514], [3.848, 0.495, 5.491], [10.906, 5.695, 7.673], [10.263, 9.111, 2.16], [6.813, 0.609, 5.725], [6.6, 8.339, 11.38], [9.386, 4.497, 1.58], [0.456, 5.593, 3.001], [4.035, 2.371, 3.831], [0.935, 3.909, 6.039], [3.929, 1.669, 1.154], [8.27, 2.025, 9.807], [1.306, 3.972, 9.022], [2.788, 7.43, 7.206], [5.49, 4.782, 4.91], [9.674, 4.645, 4.16], [2.881, 4.904, 3.868], [11.197, 5.516, 11.158], [6.331, 3.431, 7.052], [5.425, 10.035, 4.647], [1.661, 0.924, 2.252], [10.395, 0.318, 9.43], [2.215, 1.252, 7.614], [4.906, 7.618, 5.53], [7.129, 9.121, 6.879], [3.219, 10.023, 8.008]], "Te": [[0.661, 10.97, 3.981], [2.02, 2.772, 2.088], [1.862, 11.145, 8.758], [5.319, 3.405, 0.509], [9.997, 6.027, 2.867], [1.269, 7.968, 6.279], [3.323, 11.277, 1.18], [1.851, 7.928, 2.718], [10.397, 10.755, 1.041], [7.536, 1.016, 11.34], [7.982, 2.57, 6.377], [11.231, 8.021, 9.821], [6.014, 6.011, 10.02], [9.287, 5.072, 11.137], [8.951, 6.133, 7.225], [9.392, 2.758, 3.62], [5.15, 0.57, 4.082], [4.998, 4.76, 6.816]]}}, "structure_relaxed_by_dft": {"cubic_cell_side_angstrom": 11.463, "positions_angstrom": {"Ge": [[0.82, 4.094, 10.815], [1.258, 4.708, 4.522], [5.032, 0.656, 9.482], [0.196, 4.09, 7.675], [7.728, 10.575, 6.029], [10.361, 10.687, 8.054], [4.19, 8.905, 4.585], [4.5, 4.049, 3.773], [3.24, 8.379, 8.873], [2.969, 6.408, 11.268], [10.021, 2.039, 9.442], [5.43, 9.566, 10.935], [5.938, 7.92, 6.975], [8.172, 8.415, 0.881], [3.806, 1.624, 6.844], [9.44, 8.918, 3.717]], "O": [[3.841, 8.95, 10.554], [1.35, 8.946, 9.05], [8.424, 10.104, 4.498], [9.838, 2.133, 5.285], [9.819, 7.31, 4.442], [6.018, 10.647, 9.653], [9.069, 7.063, 0.136], [3.798, 11.087, 3.068], [8.547, 5.852, 9.048], [2.571, 6.839, 9.656], [5.082, 4.743, 9.124], [3.765, 8.198, 2.991], [0.752, 3.118, 3.586], [3.409, 0.503, 10.091], [0.95, 2.719, 0.538], [0.468, 10.81, 7.292], [5.293, 4.323, 2.224], [2.318, 4.818, 0.105], [5.156, 1.172, 7.848], [11.398, 9.257, 11.258], [11.112, 9.544, 4.629], [8.019, 8.225, 2.607], [9.237, 1.05, 0.939], [6.751, 4.694, 11.31], [10.543, 2.676, 7.883], [6.763, 6.349, 7.059], [9.01, 11.197, 7.106], [2.423, 9.108, 5.065], [5.212, 10.688, 0.835], [4.699, 6.266, 0.033], [10.578, 3.261, 10.544], [2.175, 7.579, 0.924], [10.64, 0.199, 2.977], [5.03, 7.976, 8.483], [8.828, 4.389, 6.6], [6.926, 2.426, 1.158], [5.867, 1.874, 10.437], [10.091, 9.045, 8.694], [1.414, 6.495, 5.216], [7.583, 2.963, 4.521], [1.471, 9.882, 2.502], [8.759, 10.014, 0.322], [3.742, 3.337, 6.542], [3.946, 0.471, 5.525], [10.914, 5.7, 7.707], [10.321, 9.194, 2.162], [6.875, 0.613, 5.737], [6.626, 8.381, 11.443], [9.429, 4.519, 1.58], [0.443, 5.601, 3.094], [4.15, 2.351, 3.892], [0.935, 3.932, 6.091], [3.993, 1.661, 1.174], [8.31, 2.032, 9.893], [1.284, 3.983, 9.082], [2.787, 7.526, 7.273], [5.528, 4.829, 4.93], [9.662, 4.672, 4.141], [2.923, 4.872, 3.878], [11.228, 5.539, 11.228], [6.365, 3.464, 7.058], [5.469, 10.077, 4.648], [1.694, 0.934, 2.269], [10.434, 0.32, 9.489], [2.27, 1.259, 7.609], [4.918, 7.662, 5.566], [7.15, 9.177, 6.931], [3.238, 10.121, 8.073]], "Te": [[0.646, 11.026, 3.966], [2.014, 2.78, 2.124], [1.89, 11.26, 8.785], [5.348, 3.4, 0.512], [10.076, 6.054, 2.887], [1.301, 8.0, 6.285], [3.376, 11.351, 1.204], [1.878, 7.988, 2.732], [10.425, 10.8, 1.017], [7.569, 1.02, 11.4], [8.019, 2.604, 6.426], [11.33, 8.086, 9.86], [6.029, 6.014, 10.073], [9.333, 5.09, 11.217], [8.966, 6.139, 7.278], [9.324, 2.808, 3.635], [5.207, 0.545, 4.093], [5.041, 4.793, 6.823]]}}, "run_times": ["melt and quench on the learned potential PET-MAD-S 1.6 (with VASP's single points, to correct its pressure), 6 runs (102 atoms): 8,258 to 15,627 s each on 4 vCPUs (AMD EPYC).", "r²SCAN+rVV10 relaxation in VASP, 6 runs (102 atoms): 640 to 2,807 s each on 16 vCPUs (AMD EPYC, Intel Xeon).", "r²SCAN response to a field in VASP, 4 runs (102 atoms): 1,119 to 2,877 s each on 16 vCPUs (AMD EPYC, Intel Xeon).", "r²SCAN+rVV10 force constants in VASP, 4 runs (102 atoms): 1,050 to 1,765 s each on 16 vCPUs (AMD EPYC).", "r²SCAN+rVV10 elastic constants in VASP, 6 runs (102 atoms): 1,983 to 2,851 s each on 16 vCPUs (AMD EPYC).", "HSE06 levels in VASP, 4 runs (102 atoms): 351 to 477 s each on 16 vCPUs (AMD EPYC).", "r²SCAN optical spectrum in VASP, 4 runs (102 atoms): 703 to 1,427 s each on 16 vCPUs (AMD EPYC, Intel Xeon)."]}